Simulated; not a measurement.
{"formula": "CaRuIrAs2", "space_group": "I-4m2", "property": "Bader charges", "method": {"name": "r²SCAN, with Bader's analysis of the density", "program": "our DFT code", "known_error": "In our tests on over 100 crystals, our DFT code's and VASP's mean charges of an element differed by 0.01 e in the median, and by about 0.3 e at most, in perchlorates, where our DFT code's match a calculation with all the electrons."}, "notes": ["A Bader charge is not an oxidation state: in a salt it's usually smaller, and in an alloy it also counts how the atoms share the space.", "Our own script averages the atoms' charges, and gives any maximum of the density on a bond between two like atoms of a non-metal or metalloid to those atoms.", "Electrons between the atoms, as in an electride, count as an atom's unless the density has a maximum there.", "The values leave out spin–orbit coupling."], "structure": {"cell": {"a": 4.099, "c": 11.176}, "sites": [["Ca", "2a", 0, 0, 0], ["Ru", "2c", 0, 0.5, 0.25], ["Ir", "2d", 0, 0.5, 0.75], ["As", "4e", 0, 0, 0.3668]], "relaxed_in": "r²SCAN", "starting_structure": "a calculated one from the Alexandria database"}, "values": {"mean_charges_e": {"Ca": 1.47, "Ru": -0.18, "Ir": -0.69, "As": -0.3}, "mean_basin_volumes_Å3": {"Ca": 14.2, "Ru": 18.0, "Ir": 21.1, "As": 20.3}}, "ground_state": {"method": "r²SCAN", "program": "our DFT code", "energy_above_hull_meV_per_atom": 32, "magnetic_order": "none"}, "run_times": {"this_property": ["Our DFT code, r²SCAN single point with Bader charges (5 atoms, 864 k-points): 28 s on 4 vCPUs (AMD EPYC)."]}}